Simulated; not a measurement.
{"formula": "Pd9Pt2Sb", "space_group": "P4/mmm", "property": "orbital make-up of the electronic states", "method": {"name": "r²SCAN, with Löwdin's projections of the states", "program": "our DFT code", "known_error": "In our tests on 61 crystals, our DFT code and VASP agreed within 0.05 eV on a centre and 1 point on a share nine times in ten, but another choice of orbitals often changes a share by 10 to 60% of itself, and typically moves a centre by 0.1 eV, or by 0.3 for an early metal's d and 0.7 for a metal's p."}, "notes": ["Our DFT code projects the states on free atoms' orbitals, made orthogonal by Löwdin's method, and our own script averages over energy, so counts and shares are approximate.", "A shell's centre is the mean energy of the middle 80% of its filled states, over all its element's atoms, and its marks are the means around their 10% and 90% points. Its count includes its share of the bonds, so a formally empty shell has one too.", "Energies are from the Fermi level, and states are counted down to −12 eV, or −17 for Sb 5s and Sb 5p. A shell may have gaps between its marks, so its centre is a mean and needn't be a level. Weight in a distant band can pull a mark far out, and the centre too.", "Densities of states are of both spins, and are converged to about 5%, except beside narrow peaks and in dips. Those at the Fermi level are averaged over about 0.1 eV, so beside a steep edge they take in its tail.", "The rest of the states lies in shells that aren't named, such as most elements' outer s, or in no orbital, as between the atoms. Most metals' empty p shells aren't projected on, so their neighbours' counts and shares take in part of that weight.", "These states are calculated without spin–orbit coupling, which would split Pt 5d and Sb 5p.", "The remaining notes are on the crystal's structure and ground state.", "The magnetic orders were compared without spin–orbit coupling, which is strong on Pt, and can change which is lowest."], "caution": "The crystal's structure or ground state is in some doubt; see the notes after the results.", "values": {"filled_shells": {"Pd 4d": {"electrons_per_atom": 9.3, "centre_eV": -2.71, "lower_mark_eV": -4.9, "upper_mark_eV": -0.6}, "Pt 5d": {"electrons_per_atom": 9.0, "centre_eV": -2.81, "lower_mark_eV": -5.0, "upper_mark_eV": -0.5}, "Sb 5s": {"electrons_per_atom": 1.6, "centre_eV": -10.24, "lower_mark_eV": -11.6, "upper_mark_eV": -2.4}, "Sb 5p": {"electrons_per_atom": 3.0, "centre_eV": -4.97, "lower_mark_eV": -6.6, "upper_mark_eV": -1.6}}, "states_at_the_fermi_level_per_eV_per_atom": 0.99, "mean_states_per_eV_per_atom_in_ranges_from_the_fermi_level": {"−1.5 to 0 eV": 1.5, "−0.3 to 0 eV": 1.4, "0 to 0.3 eV": 0.79, "0 to 1.5 eV": 0.44}, "shares_at_the_fermi_level_percent": {"Pd 4d": 70, "Pt 5d": 23, "Sb 5p": 2, "Sb 5s": 1, "the rest": 5}, "states_at_the_fermi_level_per_eV_per_atom_of_its_element": {"Pd 4d": 0.93, "Pt 5d": 1.34, "Sb 5s": 0.073, "Sb 5p": 0.27}}, "structure": {"cell": {"a": 3.973, "c": 11.686}, "sites": [["Pd", "1a", 0, 0, 0], ["Pd", "2e", 0, 0.5, 0.5], ["Pd", "2g", 0, 0, 0.3341], ["Pd", "4i", 0, 0.5, 0.1685], ["Pt", "2h", 0.5, 0.5, 0.3384], ["Sb", "1c", 0.5, 0.5, 0]], "relaxed_in": "r²SCAN", "starting_structure": "a calculated one from the Alexandria database"}, "ground_state": {"method": "r²SCAN", "program": "our DFT code", "energy_above_hull_meV_per_atom": 25, "magnetic_order": "antiferromagnetic", "kind_of_order_is_decided_in_this_method": false}, "notes_on_the_results": {"notes": ["Within 1.5 eV of the Fermi level the density of states, per eV and atom and averaged over about 0.1 eV, is highest (1.73) at −0.35 eV. Within 1.5 eV of the Fermi level it is lowest (0.25) at +1.30 eV.", "The remaining notes are on the crystal's structure and ground state.", "The magnetic order is undecided, since the lowest states are too close to rank with confidence. DFT often gives a metal weak moments that the real one lacks, so this one's may not be real.", "Spin–orbit coupling takes the ground state's density of states at the Fermi level from 0.99 to 1.22 per eV per atom. So large a change may come from a sharp peak, and is then unreliable.", "Spin–orbit coupling takes the ground state's largest spin moment from 0.33 to 0.07 μB."]}, "run_times": {"this_property": ["Our DFT code, r²SCAN single point with density of states (24 atoms, 243 k-points, 867-point k-mesh for the density of states, spin-polarised): 1.9 min on 16 vCPUs (Intel Xeon)."]}}